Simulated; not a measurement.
{"formula": "BiCuF6", "space_group": "R-3", "property": "lattice thermal conductivity", "of": {"temperature_K": 600}, "method": {"name": "the phonons' Boltzmann equation with three-phonon, four-phonon and isotope scattering but none by spins, and wave-like tunnelling between branches, on forces from r²SCAN", "program": "The DFT code, phono3py 4.13 and FourPhonon 1.3, with our own scripts for the force constants", "known_error": "In our tests near 300 K, some in PBEsol, crystals that were too anharmonic for this method or had imaginary modes came out at 0.3 to 4 times the measured value."}, "notes": ["The crystal is taken as perfectly ordered, and any mixing of its elements on one kind of site, as in a solid solution, would usually lower the conductivity, and greatly if their masses differ widely.", "Wavevectors q are in the reciprocal axes of the conventional cell.", "The vibrations are calculated without spin–orbit coupling, which can shift them with such heavy atoms.", "The remaining notes are on the crystal's structure and ground state.", "r²SCAN can choose the wrong magnetic order, or give one to a crystal that really has none."], "caution": "Some of these results are doubtful; see the notes after them.", "structure": {"cell": {"a": 5.244, "c": 14.45}, "sites": [["Bi", "3a", 0, 0, 0], ["Cu", "3b", 0, 0, 0.5], ["F", "18f", 0.0365, 0.3773, 0.2432]], "relaxed_in": "r²SCAN", "starting_structure": "a calculated one, made by putting other elements into a structure from the Materials Project or the Crystallography Open Database and relaxing it with the learned potential PET-OMat"}, "values": {"conductivity_W_per_m_K": null}, "ground_state": {"method": "r²SCAN", "program": "dft", "energy_above_hull_meV_per_atom": 31, "magnetic_order": "antiferromagnetic"}, "notes_on_the_results": {"notes": ["The conductivity isn't settled, since in displacements as large as thermal motion's at 600 K the cubic forces are 33.1% of the harmonic ones, and we trust force constants of the lattice at rest only up to 30%. The fitted force constants give no imaginary phonon.", "Its phonons' widths are on average 27.1% of their frequencies, counting none as over 100%, where we trust this perturbation theory only up to 8%. Without four-phonon scattering, whose calculated rates are unsure once they are so high, the mean width would be 14.6%. The solution itself came to 0.80 W/(m K), as a mean over directions. That and the figures below may be far off, and count as no values. In our tests, crystals that were too anharmonic mostly came out at 0.4 to 0.9 times their measured conductivities, but CuI at 4 times. The force constants were fitted to the forces in 84 randomly displaced supercells, without the long-range forces of Born charges, which couldn't be calculated.", "By direction, the solution came to 0.75 W/(m K) in the plane of a and b, and 0.89 along c.", "The forces are those of the antiferromagnetic state that was calculated, at 0 K. Its spins then have less symmetry than the crystal, so the fit averages the force constants over their domains, and misses the harmonic forces by 2.9%. Heat that the spins carry is left out, and so is their scattering of phonons. That scattering would lower the lattice's part, above all where the spins are disordered. In our test at 300 K, MnF₂, MnO and MnTe, and NiO and Fe₂O₃ with a U, came out at 0.7 to 1.4 times their measured conductivities, but Cr₂O₃ at 3.4 times.", "The heat capacity is 2.78 MJ/(m³ K). In displacements as large as classical thermal motion's, the cubic forces are 33% of the harmonic ones. The strongest bonds set that figure, which says little of a loosely held atom. Over all the modes, most of which carry little heat, the phonons' widths are on average 27.1% of their frequencies, and would be 14.6% without four-phonon scattering. Four-phonon collisions make 45% of the scattering of those that carry the heat.", "Half of the heat is carried by phonons below 49 cm⁻¹, and nine tenths below 451, in a spectrum that reaches 520 and whose widest gap runs from 325 to 361. Half is carried by free paths of over 0.28 nm, in modes that hold 5.0% of the heat capacity. Half is carried by phonons that are faster than 2.0 km/s, and half by those that live longer than 0.23 ps. These medians follow whichever modes still carry the heat, so more scattering can raise them.", "By frequency, in steps of 50 cm⁻¹ from zero, the shares of the heat are 50, 2, 9, 4, 2, 4, 3, 8, 6 and 10%, with 1% above 500. By branch, counted from the lowest at each wavevector, the first 6 carry 13, 24, 14, 3, 2 and 2%, and the other 18 together 42%.", "These are the 8 modes with the largest shares of the heat on this mesh of 1,089 wavevectors, each with its number of equivalent wavevectors, its frequency, speed and lifetime, and their joint share: branch 3 at q = (1/11, 0, 0), ×6, 20 cm⁻¹, 3.5 km/s, 2.9 ps, 5.4%; branch 2 at q = (0, 1/11, 1/3), ×6, 20 cm⁻¹, 2.9 km/s, 2.7 ps, 3.6%; branch 2 at q = (1/11, 0, 0), ×6, 14 cm⁻¹, 3.0 km/s, 2.6 ps, 3.5%; branch 2 at q = (1/11, 0, 1/3), ×6, 28 cm⁻¹, 3.2 km/s, 1.4 ps, 2.3%; branch 2 at q = (2/11, −1/11, 1/3), ×6, 31 cm⁻¹, 3.0 km/s, 2.0 ps, 2.2%; branch 1 at q = (1/11, 0, 0), ×6, 9 cm⁻¹, 2.2 km/s, 2.7 ps, 2.1%; branch 3 at q = (1/11, 1/11, 0), ×6, 34 cm⁻¹, 3.0 km/s, 1.5 ps, 1.8%; branch 3 at q = (1/11, 0, 1/3), ×6, 33 cm⁻¹, 3.2 km/s, 0.80 ps, 1.3%. The modes nearest Γ also stand for the longer waves that the mesh misses, so their shares, and those of the lowest frequencies, depend on the mesh. The four-phonon rates are sampled at random, so the lifetime and share of a mode that is scattered mostly that way can be far off.", "It would be 31% higher without four-phonon scattering, the same with one isotope of each element, and the same by relaxation times, which treat every collision as resisting the flow. Tunnelling between modes gives 74% of it, or 0.59 W/(m K), which is left out of the shares of the heat above. Our own correction for the longest sound waves, which phono3py's mesh samples poorly, gives 2% of the conductivity. In grains of 100 nm, whose walls scatter every phonon, it is 0.79 W/(m K), or 99% as much. That includes 0.59 W/(m K) of tunnelling, which was calculated again with the walls' scattering added to the modes' widths. Of the heat in those grains, tunnelling aside, half is carried below 57 cm⁻¹ and nine tenths below 453, and the lowest three branches carry 50%. With tunnelling, the conductivity within such a grain is 0.75 W/(m K) along a, 0.75 along b and 0.89 along c. Tunnelling isn't calculated again for the mean values without four-phonon scattering and with one isotope of each element, but is held at 0.59 W/(m K).", "By the fitted force constants, the lowest optical mode at Γ is 119 cm⁻¹, with 100% of its kinetic energy on F; and the lowest mode of the waves that double the cell, at q = (1/2, 0, 1/2), is 13 cm⁻¹, moving the atoms mostly perpendicular to c, with 51% of its kinetic energy on F and 49% on Bi. Under 40 cm⁻¹ the fit can be off by tens of cm⁻¹, and can hide a weak instability. A mode can be low because its atoms are heavy, so these shares needn't show which atom is held most loosely.", "At 600 K its phonons are strongly damped. Heat then also shifts their frequencies, which is left out, and can change the value by a third or more.", "Its harmonic spectrum, by frozen waves, leaves it unsettled whether any mode is imaginary. The lowest came out at 3i cm⁻¹ at q = (1/2, 0, 1/2).", "The remaining notes are on the crystal's structure and ground state.", "In its magnetic order, a distortion strains the crystal by up to 0.3%, which is averaged out in the structure that is given.", "Without a U, the gap in r²SCAN of a compound with moments on an open d shell can be several times too narrow."]}, "run_times": {"this_property": ["Drawing of randomly displaced supercells: 2 s on 4 vCPUs (AMD EPYC).", "r²SCAN single point, 88 runs (spin-polarised): from 13 s (48 atoms, 2×2×2 k-mesh) to 63 s (80 atoms, 12 k-points) on 16 vCPUs (AMD EPYC), summing to 43 min.", "PBEsol+U single point, 3 runs (16 atoms, spin-polarised): from 10 s (24 k-points, light settings) to 18 s (48 k-points) on 4 vCPUs (AMD EPYC), summing to 39 s.", "PBEsol+U single point (16 atoms, 420 k-points, spin-polarised): 29 s on 16 vCPUs (AMD EPYC).", "PBEsol+U relaxation, 3 runs (16 atoms, spin-polarised): from 26 s (168 k-points, 4 steps) to 60 s (90 k-points, 21 steps) on 16 vCPUs (AMD EPYC), summing to 2.2 min.", "PBEsol+U search for the lowest filling of the orbitals (16 atoms, 12 k-points, spin-polarised, light settings): 68 s on 4 vCPUs (AMD EPYC).", "PBEsol+U single point with band energies (16 atoms, 420 k-points, bands at 430 k-points, spin-polarised): 62 s on 16 vCPUs (AMD EPYC).", "phono3py and FourPhonon, phonon Boltzmann transport with three-phonon scattering and randomly sampled four-phonon processes, after a fit of force constants to given forces (8 atoms, 1,089 three-phonon q-points): 3.6 min on 16 vCPUs (AMD EPYC).", "Together these used 13 vCPU-hours."]}}